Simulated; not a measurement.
{"formula": "Sc3Pd2Al9", "space_group": "Immm", "property": "optical response and colour of a metal", "method": {"name": "r²SCAN", "program": "dft", "known_error": "In our tests on 21 metals, its reflectance near 633 nm missed the measured one by 4 percentage points in the median, but by 19 to 28 in copper, TiN and AuAl₂, and in an earlier test by 38 in VN."}, "notes": ["The spectrum is that of independent particles, without local fields or spin–orbit coupling. The free electrons' damping isn't calculated, but taken as 0.1 eV. The transitions between bands are smeared by 0.1 eV, and their lifetimes, which would smooth peaks and dips, are left out.", "A reflectance is a flat surface's at normal incidence, and the colour is that of its mirror reflection in daylight. They and ε are means over polarisations. The film is free-standing and has that mean ε, and the sunlight is AM1.5G. The sphere is far smaller than the wavelength, and a value for a range is a mean over photon energy.", "The lowest plasmon is taken as the first energy at which ε₁ rises through zero with an ε₂ under 2, or under 5 if that zero is sharp. The strongest peak of energy loss can lie far higher. Over 8 eV ε₁ often grazes zero, so the plasmon can be many eV wide, and another zero could have counted. Its energy hasn't been tested against measurement."], "structure": {"cell": {"a": 4.185, "b": 9.652, "c": 11.908}, "sites": [["Sc", "2a", 0, 0, 0], ["Sc", "4i", 0, 0, 0.2909], ["Pd", "4h", 0, 0.1772, 0.5], ["Al", "2d", 0.5, 0, 0.5], ["Al", "8l", 0, 0.2869, 0.1388], ["Al", "8l", 0, 0.3685, 0.3548]], "relaxed_in": "r²SCAN", "starting_structure": "a calculated one from the Alexandria database"}, "values": {"unscreened_plasma_energy_of_free_electrons_eV": 2.76, "least_unscreened_plasma_energy_over_polarisations_eV": 2.59, "polarisation_of_plasmon_and_onset": "along b", "lowest_plasmon_eV": 15.34, "interband_onset_eV": null, "reflectance_percent": {"450 nm": 54, "550 nm": 57, "633 nm": 59, "650 nm": 60}, "permittivity_at_633_nm": {"ε1": -1.6, "ε2": 25}, "interband_ε2": {"0.5 eV": 54, "0.75 eV": 42, "1 eV": 39, "1.25 eV": 38, "1.5 eV": 35, "2 eV": 25, "3 eV": 17, "5 eV": 9.0}, "plasmonic_quality_−ε1/ε2_at_633_nm": 0.06, "colour_CIELAB": {"L*": 80, "a*": 1, "b*": 3, "C*": 3}, "sunlight_absorbed_by_an_opaque_piece_percent": 41, "daylight_through_a_10_nm_film_percent": 20, "width_of_hyperbolic_range_eV": 0.0, "absorption_of_a_small_sphere_in_water_um2_per_um3": {"400 to 700 nm": 13, "700 to 1350 nm": 3.7}, "mean_interband_ε2_from_800_to_2500_nm": 40}, "ground_state": {"method": "r²SCAN", "program": "dft", "energy_above_hull_meV_per_atom": 58, "magnetic_order": "none"}, "notes_on_the_results": {"notes": ["The free electrons' plasma energy is 2.76 eV (2.7 along a, 3.0 along b and 2.6 along c). The plasmon is given for light polarised along b, where the crystal conducts best. That polarisation's ε₁ first rises through zero at 0.45 eV, but with an ε₂ of 59 that is too damped to count as a plasmon. The lowest zero that is sharp, or has little loss, is the plasmon at 15.34 eV.", "For light polarised along b, the ε₂ of the transitions between bands is already over 1 at 0.3 eV, the lowest energy that is looked at, so no onset is given. A clear window, in which it stays under 1 just above the plasmon, is looked for only where the plasmon lies under 5 eV.", "At 633 nm, by axis, ε is 3.8 + 29i along a, −8.2 + 25i along b and −0.45 + 22i along c. Depending on the polarisation, it reflects 57% along a, 64% along b and 56% along c, a contrast of 8 points.", "The absorption of a small sphere of it in water has no strong, clear peak between 0.5 and 5 eV, but rises to 58 μm² per μm³ by 5 eV. The sphere's plasmon needs ε₁ near −3.5 and a small ε₂.", "From 1.50 eV to 3.23 eV, ε₁ is negative for one polarisation and positive for another, and that is the widest of several such stretches. But to count as hyperbolic it has to be larger in size than ε₂ in both, and no such range is 0.05 eV wide. Within that stretch it comes nearest at 1.77 eV, where ε is 6.3 + 30i along a, −6.7 + 32i along b and −0.68 + 27i along c."]}, "run_times": {"this_property": ["r²SCAN single point with independent-particle optics (14 atoms, 288 k-points, 144-point k-mesh for the optics, 147 bands, k·p interpolation between the k-points): 1.8 min on 4 vCPUs (AMD EPYC)."]}}